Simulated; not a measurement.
{"material": "amorphous Y₀.₈Zr₀.₂O₁.₆ on Si", "family": "amorphous insulators on silicon, germanium and other cubic channels", "design": {"channel": "Si", "host": "Y", "guest": "Zr", "share": 0.2, "nitrogen": 0}, "what": "one periodic stack of amorphous Y₀.₈Zr₀.₂O₁.₆ and Si(001), with two interfaces", "formula": "Y32Zr8O80Si88", "method": "A stack is periodic, with two abrupt interfaces on Si(001), and has no native oxide, interlayer, hydrogen or fixed charge. The insulator has just enough extra anions to take the electrons of the faces' cut bonds. The insulator was melted and quenched between the faces by the learned potential PET-MAD, with every mass set to 25 u, under restraints that keep the channel whole, its back bonds free of anions, the anions apart and the film unpolarised. Then r²SCAN relaxed it for up to about eight steps at one k-point, with the channel's inner planes held, and lined up the two sides by the potentials at their atoms. The insulator's edges are medians over 6 cells of the glass alone, which PET-MAD quenched and r²SCAN relaxed. They are from PBE0 with 1/ε∞ of exact exchange, in one snapshot of PET-MAD's zero-point and 300 K vibrations. The channel's edges are HSE06's at r²SCAN's lattice, with the valence edge raised as spin–orbit coupling raises r²SCAN's. The code is our DFT code, but for the channel's lattice and spin–orbit shift and the glass's ε∞, which are VASP's.", "check_against_measurements": {"summary": "This method failed its check, against internal photoemission from one group on 12 channels and photoemission from seven groups on silicon. Between channels, a change in the insulator's conduction edge over the channel's valence edge was 0.68 eV off (root mean square), where 0.5 was allowed and predicting no change gives 0.70. A change of insulator was 0.69 eV off for electrons, against 0.64, and 0.87 for holes, against 0.92. Without silica, both were about twice as far off as predicting no change. Against internal photoemission, the conduction edges of insulators other than silica lay 0.5 eV too low on silicon, on average, and 0.5 eV too high on germanium. Barriers for holes were 0.7 eV too high on average, and Al₂O₃'s and HfO₂'s on silicon 0.9 to 2.3 eV too high. Nine of the alloy channels weren't compared, SiGe among them. The channel's gap, which the barrier for electrons subtracts, is unchecked, as are the density, the permittivity and the bonds.", "properties": {}}, "caveats": ["The potential feels no long-range field, and it sets where the ions near the interface end up, and so the interface's dipole. Melting eight pairs again in r²SCAN moved their mean barriers by up to 0.7 eV, and the standard errors leave that out.", "A stack has a gap if r²SCAN gives it over 0.3 eV at its one k-point. The others are averaged in, and the mean is unsound if they are the majority.", "By our own rule, a cell is partly crystallised if its cations' strongest Bragg peak is over half a perfect crystal's. Glassy ones have 0.15 to 0.4 of it, and some lie between.", "The hybrid's gaps of these glasses can miss those of real films by about 2 eV either way. Silica's is 9.9 eV against a measured 8.9 (Afanas'ev and Stesmans, 2000)."], "against_photoemission": "This very pair wasn't compared. In the check's Y₂O₃ on Si, the insulator's conduction edge over the channel's valence edge is 0.13 eV below the median of 2 series of measurements (whose values span 0.4 eV), and the barrier for holes is 0.14 eV below the median of 2 series of measurements (whose values span 0.8 eV). This design may miss by another amount.", "this_stack": {"electron_barrier_ev": 2.012, "hole_barrier_ev": 2.476, "r2scan_gap_at_one_k_point_ev": 1.158}, "mean_of_all_stacks": {"electron_barrier_ev": 1.577, "hole_barrier_ev": 2.912, "percent_with_a_gap": 100.0}, "partly_crystallised": false, "strongest_bragg_peak_of_the_cations": 0.4, "mean_atom_of_the_channel_faces": {"bonds_to_insulator_anions": 2.0, "bonds_to_insulator_cations": 0.0, "bonds_along_the_face": 0.0, "share_with_under_four_bonds": 0.0}, "largest_force_left_ev_angstrom": 0.062, "quench_ps": 13.8, "structure_from_learned_potential": {"lattice_angstrom": [[10.88, 0.0, 0.0], [0.0, 10.88, 0.0], [0.0, 0.0, 30.47]], "sites_fractional": [["Si", 0.0222, 0.0157, 0.4482], ["Si", 0.227, 0.2272, 0.452], ["Si", 0.9783, 0.4873, 0.4487], ["Si", 0.264, 0.7711, 0.4484], ["Si", 0.4771, 0.984, 0.4459], ["Si", 0.7757, 0.2769, 0.4479], ["Si", 0.5214, 0.5259, 0.4481], ["Si", 0.7365, 0.7283, 0.4454], ["Si", 0.1258, 0.3761, 0.4061], ["Si", 0.3705, 0.1284, 0.4036], ["Si", 0.1259, 0.8763, 0.402], ["Si", 0.3753, 0.6286, 0.4043], ["Si", 0.6258, 0.3778, 0.4041], ["Si", 0.8782, 0.1274, 0.4043], ["Si", 0.6259, 0.8763, 0.404], ["Si", 0.877, 0.6247, 0.4008], ["Si", 0.0025, 0.2514, 0.3584], ["Si", 0.2506, 0.0017, 0.3571], ["Si", 0.0014, 0.7514, 0.3574], ["Si", 0.2505, 0.5006, 0.3597], ["Si", 0.5001, 0.2519, 0.359], ["Si", 0.7516, 0.002, 0.3591], ["Si", 0.5004, 0.7517, 0.3579], ["Si", 0.7492, 0.4993, 0.357], ["Si", 0.125, 0.125, 0.3124], ["Si", 0.375, 0.375, 0.3124], ["Si", 0.125, 0.625, 0.3124], ["Si", 0.375, 0.875, 0.3124], ["Si", 0.625, 0.125, 0.3124], ["Si", 0.875, 0.375, 0.3124], ["Si", 0.625, 0.625, 0.3124], ["Si", 0.875, 0.875, 0.3124], ["Si", 0.0, 0.0, 0.2678], ["Si", 0.25, 0.25, 0.2678], ["Si", 0.0, 0.5, 0.2678], ["Si", 0.25, 0.75, 0.2678], ["Si", 0.5, 0.0, 0.2678], ["Si", 0.75, 0.25, 0.2678], ["Si", 0.5, 0.5, 0.2678], ["Si", 0.75, 0.75, 0.2678], ["Si", 0.125, 0.375, 0.2232], ["Si", 0.375, 0.125, 0.2232], ["Si", 0.125, 0.875, 0.2232], ["Si", 0.375, 0.625, 0.2232], ["Si", 0.625, 0.375, 0.2232], ["Si", 0.875, 0.125, 0.2232], ["Si", 0.625, 0.875, 0.2232], ["Si", 0.875, 0.625, 0.2232], ["Si", 0.0, 0.25, 0.1785], ["Si", 0.25, 0.0, 0.1785], ["Si", 0.0, 0.75, 0.1785], ["Si", 0.25, 0.5, 0.1785], ["Si", 0.5, 0.25, 0.1785], ["Si", 0.75, 0.0, 0.1785], ["Si", 0.5, 0.75, 0.1785], ["Si", 0.75, 0.5, 0.1785], ["Si", 0.125, 0.125, 0.1339], ["Si", 0.375, 0.375, 0.1339], ["Si", 0.125, 0.625, 0.1339], ["Si", 0.375, 0.875, 0.1339], ["Si", 0.625, 0.125, 0.1339], ["Si", 0.875, 0.375, 0.1339], ["Si", 0.625, 0.625, 0.1339], ["Si", 0.875, 0.875, 0.1339], ["Si", 0.0046, 0.9962, 0.0909], ["Si", 0.2527, 0.2465, 0.091], ["Si", 1.0, 0.5005, 0.0891], ["Si", 0.2511, 0.7493, 0.0855], ["Si", 0.4998, 0.0006, 0.0882], ["Si", 0.749, 0.2528, 0.0875], ["Si", 0.4979, 0.5035, 0.0871], ["Si", 0.7459, 0.7564, 0.0904], ["Si", 0.1352, 0.3761, 0.0476], ["Si", 0.367, 0.1187, 0.0439], ["Si", 0.1182, 0.8736, 0.0416], ["Si", 0.3838, 0.6334, 0.0377], ["Si", 0.6211, 0.3772, 0.041], ["Si", 0.8882, 0.127, 0.0481], ["Si", 0.6357, 0.8897, 0.043], ["Si", 0.8669, 0.627, 0.0475], ["Si", 0.0311, 0.2316, 0.0048], ["Si", 0.2245, 0.0144, 0.9957], ["Si", 0.9654, 0.7646, 0.0007], ["Si", 0.273, 0.4766, 0.0003], ["Si", 0.4756, 0.2567, 0.0001], ["Si", 0.7872, 0.0023, 0.9981], ["Si", 0.5359, 0.7532, 0.9951], ["Si", 0.73, 0.5302, 0.9993], ["O", 0.0832, 0.0047, 0.8706], ["O", 0.5501, 0.2683, 0.565], ["O", 0.6368, 0.6203, 0.4595], ["Y", 0.4806, 0.4647, 0.7368], ["Y", 0.3348, 0.3737, 0.9056], ["Y", 0.6674, 0.1448, 0.7275], ["O", 0.037, 0.0737, 0.6257], ["O", 0.2287, 0.0181, 0.5582], ["Y", 0.4451, 0.0225, 0.9102], ["O", 0.0314, 0.8329, 0.5921], ["O", 0.0207, 0.5516, 0.6943], ["O", 0.1059, 0.545, 0.5963], ["Y", 0.2018, 0.9241, 0.6266], ["Y", 0.9795, 0.1753, 0.7467], ["O", 0.8313, 0.0232, 0.7482], ["O", 0.2523, 0.4445, 0.6752], ["O", 0.8762, 0.3838, 0.4644], ["Y", 0.7152, 0.813, 0.9134], ["O", 0.2817, 0.1103, 0.7743], ["O", 0.0162, 0.6925, 0.9576], ["O", 0.978, 0.2928, 0.9607], ["O", 0.5467, 0.3939, 0.8013], ["O", 0.3706, 0.1959, 0.8766], ["O", 0.207, 0.5007, 0.9536], ["Y", 0.1789, 0.4388, 0.5335], ["O", 0.3269, 0.3986, 0.5773], ["O", 0.5813, 0.9308, 0.7503], ["Y", 0.0922, 0.8312, 0.9054], ["Y", 0.1454, 0.309, 0.6364], ["Y", 0.864, 0.9591, 0.6292], ["O", 0.2662, 0.799, 0.7646], ["O", 0.9917, 0.9542, 0.4957], ["O", 0.7987, 0.4679, 0.958], ["Zr", 0.5583, 0.5184, 0.8472], ["O", 0.458, 0.4829, 0.494], ["O", 0.8625, 0.3063, 0.8857], ["Y", 0.3233, 0.1396, 0.7052], ["Y", 0.0126, 0.7628, 0.5232], ["Y", 0.2233, 0.9472, 0.812], ["O", 0.1319, 0.2487, 0.7053], ["O", 0.5226, 0.8324, 0.9503], ["O", 0.8215, 0.2697, 0.7216], ["Y", 0.0328, 0.1853, 0.8971], ["Zr", 0.9942, 0.6641, 0.6345], ["Y", 0.8457, 0.4747, 0.7281], ["O", 0.3801, 0.527, 0.865], ["O", 0.2866, 0.1751, 0.6327], ["O", 0.4935, 0.0192, 0.5808], ["O", 0.0467, 0.3089, 0.5649], ["O", 0.9077, 0.8107, 0.679], ["O", 0.3023, 0.4133, 0.7723], ["O", 0.0417, 0.9178, 0.7782], ["O", 0.4339, 0.6254, 0.6894], ["Zr", 0.5872, 0.9591, 0.8167], ["Zr", 0.6961, 0.7058, 0.547], ["O", 0.9615, 0.1818, 0.8216], ["O", 0.7656, 0.0861, 0.9557], ["Y", 0.3112, 0.6061, 0.6336], ["O", 0.8021, 0.4786, 0.8042], ["O", 0.1164, 0.1277, 0.4644], ["O", 0.8421, 0.5309, 0.6356], ["O", 0.2148, 0.7425, 0.4983], ["Zr", 0.511, 0.4434, 0.5565], ["Zr", 0.939, 0.3863, 0.831], ["O", 0.0264, 0.5437, 0.496], ["Y", 0.4217, 0.2316, 0.8052], ["Zr", 0.7654, 0.8486, 0.7323], ["Y", 0.711, 0.2893, 0.9304], ["Y", 0.3614, 0.1767, 0.5679], ["O", 0.7504, 0.8555, 0.8053], ["O", 0.4166, 0.9532, 0.842], ["O", 0.8328, 0.0539, 0.5668], ["O", 0.3473, 0.7983, 0.602], ["O", 0.603, 0.132, 0.8023], ["Y", 0.6456, 0.6103, 0.6529], ["Zr", 0.1563, 0.4421, 0.7335], ["O", 0.4755, 0.6371, 0.7862], ["O", 0.7268, 0.2198, 0.4924], ["O", 0.125, 0.3511, 0.8845], ["O", 0.4817, 0.2423, 0.726], ["O", 0.6331, 0.7761, 0.692], ["Y", 0.3844, 0.8766, 0.5378], ["O", 0.8645, 0.872, 0.9809], ["O", 0.1564, 0.7415, 0.6638], ["O", 0.6594, 0.4914, 0.7073], ["O", 0.6962, 0.0235, 0.6661], ["O", 0.8926, 0.6573, 0.5656], ["O", 0.636, 0.9697, 0.883], ["O", 0.007, 0.3721, 0.7678], ["O", 0.3687, 0.8796, 0.4588], ["Y", 0.0072, 0.4843, 0.9303], ["O", 0.2042, 0.772, 0.8564], ["O", 0.1239, 0.1252, 0.9818], ["O", 0.3754, 0.3668, 0.9834], ["O", 0.6906, 0.5145, 0.5506], ["O", 0.6949, 0.7957, 0.6044], ["Y", 0.0702, 0.7503, 0.7333], ["O", 0.3731, 0.9503, 0.681], ["Y", 0.8804, 0.4644, 0.569], ["Y", 0.5426, 0.9145, 0.6392], ["Y", 0.0292, 0.0973, 0.5535], ["O", 0.5019, 0.5635, 0.6052], ["O", 0.5237, 0.1877, 0.9564], ["Y", 0.8427, 0.672, 0.8269], ["O", 0.8624, 0.6961, 0.754], ["O", 0.2691, 0.2736, 0.5005], ["O", 0.57, 0.3968, 0.8974], ["O", 0.5406, 0.7627, 0.5272], ["O", 0.6424, 0.6464, 0.9813], ["O", 0.2687, 0.9581, 0.9491], ["O", 0.1236, 0.5935, 0.7726], ["Y", 0.2815, 0.6323, 0.8129], ["Y", 0.4416, 0.7859, 0.7313], ["O", 0.8988, 0.8239, 0.8777], ["Y", 0.9097, 0.9796, 0.8238], ["Y", 0.6534, 0.1043, 0.5416], ["O", 0.6752, 0.6621, 0.8681], ["O", 0.5112, 0.0317, 0.4945], ["O", 0.9726, 0.5476, 0.8645], ["O", 0.8022, 0.7664, 0.4923]]}, "structure_after_r2scan": {"lattice_angstrom": [[10.88, 0.0, 0.0], [0.0, 10.88, 0.0], [0.0, 0.0, 30.47]], "sites_fractional": [["Si", 0.0193, 0.012, 0.4475], ["Si", 0.2241, 0.224, 0.4507], ["Si", 0.9772, 0.4844, 0.4465], ["Si", 0.26, 0.7706, 0.4465], ["Si", 0.474, 0.9819, 0.4444], ["Si", 0.7736, 0.2741, 0.4482], ["Si", 0.5193, 0.5234, 0.4464], ["Si", 0.7337, 0.7252, 0.4447], ["Si", 0.1251, 0.3738, 0.4052], ["Si", 0.3695, 0.1278, 0.4028], ["Si", 0.1225, 0.8751, 0.4007], ["Si", 0.3731, 0.6273, 0.4036], ["Si", 0.6246, 0.3749, 0.404], ["Si", 0.8752, 0.1249, 0.4046], ["Si", 0.6246, 0.875, 0.4039], ["Si", 0.8751, 0.6237, 0.4001], ["Si", 0.0005, 0.2488, 0.3583], ["Si", 0.2495, 0.0008, 0.3566], ["Si", 0.9995, 0.7496, 0.3565], ["Si", 0.2497, 0.4991, 0.3589], ["Si", 0.4995, 0.2507, 0.3584], ["Si", 0.7502, 0.0007, 0.3587], ["Si", 0.4996, 0.7507, 0.3576], ["Si", 0.7474, 0.4973, 0.3567], ["Si", 0.125, 0.125, 0.3124], ["Si", 0.375, 0.375, 0.3124], ["Si", 0.125, 0.625, 0.3124], ["Si", 0.375, 0.875, 0.3124], ["Si", 0.625, 0.125, 0.3124], ["Si", 0.875, 0.375, 0.3124], ["Si", 0.625, 0.625, 0.3124], ["Si", 0.875, 0.875, 0.3124], ["Si", 0.0, 0.0, 0.2678], ["Si", 0.25, 0.25, 0.2678], ["Si", 0.0, 0.5, 0.2678], ["Si", 0.25, 0.75, 0.2678], ["Si", 0.5, 0.0, 0.2678], ["Si", 0.75, 0.25, 0.2678], ["Si", 0.5, 0.5, 0.2678], ["Si", 0.75, 0.75, 0.2678], ["Si", 0.125, 0.375, 0.2232], ["Si", 0.375, 0.125, 0.2232], ["Si", 0.125, 0.875, 0.2232], ["Si", 0.375, 0.625, 0.2232], ["Si", 0.625, 0.375, 0.2232], ["Si", 0.875, 0.125, 0.2232], ["Si", 0.625, 0.875, 0.2232], ["Si", 0.875, 0.625, 0.2232], ["Si", 0.0, 0.25, 0.1785], ["Si", 0.25, 0.0, 0.1785], ["Si", 0.0, 0.75, 0.1785], ["Si", 0.25, 0.5, 0.1785], ["Si", 0.5, 0.25, 0.1785], ["Si", 0.75, 0.0, 0.1785], ["Si", 0.5, 0.75, 0.1785], ["Si", 0.75, 0.5, 0.1785], ["Si", 0.125, 0.125, 0.1339], ["Si", 0.375, 0.375, 0.1339], ["Si", 0.125, 0.625, 0.1339], ["Si", 0.375, 0.875, 0.1339], ["Si", 0.625, 0.125, 0.1339], ["Si", 0.875, 0.375, 0.1339], ["Si", 0.625, 0.625, 0.1339], ["Si", 0.875, 0.875, 0.1339], ["Si", 0.0052, 0.9949, 0.0905], ["Si", 0.2519, 0.2465, 0.0905], ["Si", 0.0004, 0.4995, 0.089], ["Si", 0.2514, 0.7485, 0.0854], ["Si", 0.4999, 0.9999, 0.0879], ["Si", 0.7495, 0.2517, 0.0875], ["Si", 0.4986, 0.5024, 0.0869], ["Si", 0.7469, 0.7551, 0.0902], ["Si", 0.1323, 0.3745, 0.0465], ["Si", 0.3658, 0.1172, 0.0434], ["Si", 0.1182, 0.8709, 0.0405], ["Si", 0.3827, 0.6311, 0.0374], ["Si", 0.6218, 0.3754, 0.0405], ["Si", 0.8855, 0.1234, 0.0478], ["Si", 0.6343, 0.8863, 0.0428], ["Si", 0.8674, 0.6246, 0.0471], ["Si", 0.0273, 0.2281, 0.0043], ["Si", 0.223, 0.0136, 0.9948], ["Si", 0.9641, 0.7607, 0.9996], ["Si", 0.2709, 0.4756, 0.9994], ["Si", 0.4736, 0.2564, 0.9998], ["Si", 0.7848, 0.9962, 0.9981], ["Si", 0.5353, 0.7494, 0.9952], ["Si", 0.7313, 0.5286, 0.9983], ["O", 0.0754, 0.997, 0.8686], ["O", 0.5391, 0.262, 0.5644], ["O", 0.635, 0.6163, 0.4588], ["Y", 0.4616, 0.4527, 0.7316], ["Y", 0.3372, 0.3653, 0.9047], ["Y", 0.6529, 0.1327, 0.7242], ["O", 0.0237, 0.047, 0.6259], ["O", 0.2195, 0.0105, 0.5579], ["Y", 0.4429, 0.0192, 0.9086], ["O", 0.0258, 0.8146, 0.5898], ["O", 0.0166, 0.5377, 0.6925], ["O", 0.0992, 0.5281, 0.5979], ["Y", 0.1898, 0.9121, 0.6255], ["Y", 0.9637, 0.1701, 0.7434], ["O", 0.8252, 0.0121, 0.7422], ["O", 0.2577, 0.4413, 0.6789], ["O", 0.8752, 0.3817, 0.4627], ["Y", 0.7068, 0.7997, 0.9117], ["O", 0.2674, 0.0984, 0.7715], ["O", 0.0111, 0.6876, 0.9559], ["O", 0.9695, 0.2872, 0.9603], ["O", 0.5334, 0.3803, 0.7953], ["O", 0.3709, 0.1884, 0.8743], ["O", 0.2069, 0.5021, 0.9526], ["Y", 0.1644, 0.4271, 0.5328], ["O", 0.316, 0.3958, 0.5768], ["O", 0.5738, 0.9203, 0.7488], ["Y", 0.0865, 0.8246, 0.9044], ["Y", 0.1433, 0.3247, 0.6359], ["Y", 0.8457, 0.9455, 0.6285], ["O", 0.2581, 0.7872, 0.763], ["O", 0.9886, 0.9493, 0.4947], ["O", 0.7985, 0.4677, 0.9562], ["Zr", 0.5632, 0.5014, 0.8416], ["O", 0.4553, 0.4777, 0.4918], ["O", 0.8595, 0.2888, 0.8857], ["Y", 0.3071, 0.1319, 0.7023], ["Y", 0.0057, 0.7534, 0.5214], ["Y", 0.2152, 0.9344, 0.8101], ["O", 0.1157, 0.2484, 0.7028], ["O", 0.5184, 0.8267, 0.95], ["O", 0.8056, 0.2615, 0.7183], ["Y", 0.0319, 0.1785, 0.8965], ["Zr", 0.985, 0.656, 0.6331], ["Y", 0.8314, 0.4668, 0.7229], ["O", 0.3839, 0.5123, 0.8618], ["O", 0.2703, 0.1761, 0.6309], ["O", 0.4826, 0.0129, 0.5791], ["O", 0.0347, 0.2988, 0.5654], ["O", 0.8985, 0.7939, 0.6766], ["O", 0.2892, 0.3988, 0.7726], ["O", 0.0295, 0.8964, 0.7785], ["O", 0.4321, 0.6241, 0.6849], ["Zr", 0.5799, 0.9507, 0.8152], ["Zr", 0.6884, 0.6961, 0.5455], ["O", 0.9473, 0.172, 0.8181], ["O", 0.7584, 0.0797, 0.9558], ["Y", 0.3041, 0.6015, 0.6317], ["O", 0.77, 0.471, 0.8052], ["O", 0.1148, 0.1234, 0.4622], ["O", 0.8318, 0.5214, 0.6372], ["O", 0.21, 0.7434, 0.4964], ["Zr", 0.4999, 0.4367, 0.5546], ["Zr", 0.9062, 0.3718, 0.8284], ["O", 0.0292, 0.5425, 0.493], ["Y", 0.4097, 0.2218, 0.8021], ["Zr", 0.7585, 0.8362, 0.7318], ["Y", 0.7111, 0.2834, 0.9319], ["Y", 0.3505, 0.1697, 0.5675], ["O", 0.7453, 0.8474, 0.8029], ["O", 0.409, 0.9445, 0.84], ["O", 0.8225, 0.0431, 0.5664], ["O", 0.3405, 0.7905, 0.6], ["O", 0.595, 0.1219, 0.7993], ["Y", 0.6328, 0.6049, 0.6513], ["Zr", 0.143, 0.4318, 0.7346], ["O", 0.4652, 0.6253, 0.7812], ["O", 0.7271, 0.2182, 0.4934], ["O", 0.1332, 0.3388, 0.8891], ["O", 0.4674, 0.2293, 0.7226], ["O", 0.6279, 0.7703, 0.6902], ["Y", 0.3758, 0.8713, 0.5361], ["O", 0.8637, 0.8684, 0.98], ["O", 0.1484, 0.7306, 0.6621], ["O", 0.6432, 0.4785, 0.7037], ["O", 0.6776, 0.0191, 0.6616], ["O", 0.886, 0.6406, 0.5644], ["O", 0.6312, 0.9588, 0.881], ["O", 0.9846, 0.3685, 0.7665], ["O", 0.3652, 0.8784, 0.4568], ["Y", 0.009, 0.4751, 0.9283], ["O", 0.1958, 0.7602, 0.8554], ["O", 0.1209, 0.1231, 0.9809], ["O", 0.374, 0.3663, 0.983], ["O", 0.6817, 0.5037, 0.5501], ["O", 0.6888, 0.7871, 0.6025], ["Y", 0.0633, 0.7362, 0.7321], ["O", 0.3595, 0.944, 0.6782], ["Y", 0.8657, 0.4502, 0.5715], ["Y", 0.5269, 0.9042, 0.6368], ["Y", 0.0192, 0.0867, 0.5555], ["O", 0.4929, 0.5619, 0.6016], ["O", 0.5182, 0.1905, 0.9548], ["Y", 0.8377, 0.6635, 0.8253], ["O", 0.8518, 0.6785, 0.752], ["O", 0.2635, 0.2684, 0.5001], ["O", 0.5813, 0.3854, 0.8923], ["O", 0.5362, 0.7602, 0.5253], ["O", 0.6431, 0.6445, 0.98], ["O", 0.2675, 0.9606, 0.9476], ["O", 0.1156, 0.5835, 0.7727], ["Y", 0.2774, 0.6193, 0.8124], ["Y", 0.4352, 0.7755, 0.7305], ["O", 0.8929, 0.8121, 0.8763], ["Y", 0.9028, 0.9705, 0.8232], ["Y", 0.6449, 0.0996, 0.5412], ["O", 0.668, 0.6561, 0.8647], ["O", 0.5062, 0.0302, 0.4931], ["O", 0.9609, 0.5252, 0.8611], ["O", 0.7985, 0.7603, 0.4921]]}, "definitions": "The barrier for holes is the channel's valence edge less the insulator's, and that for electrons is the insulator's conduction edge less the channel's. By our own rule, the glass's valence edge passes over one filled level for every 20 anions, which in oxides usually puts it 0.2 to 0.7 eV under the highest, and with nitrogen can put it further. Its conduction edge passes over up to as many empty levels that are spread over fewer than ten atoms.", "run_times": ["r²SCAN and HSE06 on the channel's crystal in our DFT code (8 atoms): 26 s on 16 vCPUs (Intel Xeon).", "melt, quench and vibrations of the glass with PET-MAD, 6 runs (104 atoms): 812 to 2,100 s each on 4 vCPUs (AMD EPYC, Intel Xeon).", "r²SCAN relaxation of the glass in our DFT code, 6 runs (104 atoms): 89 to 534 s each on 16 vCPUs (AMD EPYC).", "levels of the glass in our DFT code, once with HSE06 and twice with dielectric-dependent PBE0, 6 runs (104 atoms): 220 to 393 s each on 16 vCPUs (AMD EPYC).", "melt and quench of the insulator on the channel with PET-MAD, 10 runs (208 atoms): 430 to 1,037 s each on 16 vCPUs (AMD EPYC, Intel Xeon).", "r²SCAN relaxation of the stack in our DFT code, 10 runs (208 atoms): 125 to 345 s each on 16 vCPUs (Intel Xeon)."]}